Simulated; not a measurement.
{"material": "amorphous SiO₂/largely crystalline HfO₂ with an oxide layer of 50% Nb and 50% Ta", "family": "dipole layers between amorphous silica and largely crystalline hafnia", "design": {"dopant": "Nb", "codopant": "Ta", "share": 50}, "added_cations_1e14_per_cm2": {"Nb": 3.63, "Ta": 3.63}, "method": "Learned potentials made this structure. NEP89 quenched the two films, and PET-MAD relaxed them, and then, with every mass set to 25 u, melted the middle of the stack at 5000 K, held it at 3200 K for 4.5 ps, cooled it to 1400 K in 9 ps and then to 100 K, and relaxed it. r²SCAN at 500 eV (PAW, Γ point, dipole correction) then relaxed it for up to 12 steps, towards 0.12 eV/Å. Atoms tagged 0 stayed where the potentials put them, and those tagged 2 moved as one body. The undoped stacks' and crystalline oxides' values were calculated beforehand in the DFT code, with the same PAW files. A threshold shift is the vacuum step of a blank, which is the same stack with a layer of HfO₂, less this stack's.", "check_against_measurements": "This method missed its check: for six elements, differences between mean shifts were 0.32 V off, where 0.25 was allowed and predicting no change gives 0.44. That supports a large change's direction, and not its size. The other quantities are unchecked. No measured shift was compared for Nb.", "limits": "There is no silicon channel, gate metal or fixed charge, and the layer was put at the interface by hand. The potentials have no explicit long-range electrostatics. PET-MAD's energies favour large dipoles more than r²SCAN's do, so it probably exaggerates differences between layers. The slab's free faces can set its gap. The melt's height is fixed by an assumed volume for each oxide, which the added thickness mostly repeats.", "note": "This is one small glass. Its step scatters from glass to glass by 0.6 to 1.2 V, depending on the layer, so only the mean of many is a prediction. A state's shares are as the DFT code divides it among the atoms, and another division would give other shares.", "zero_of_the_shifts": "The blank only adds HfO₂ to HfO₂, which should shift nothing, yet its vacuum step lies 0.26 ± 0.05 V from that of the stack with no layer, for an unknown cause. So the zero of these shifts is unsure by about that much, and those from the blank were mostly more negative than the measured ones. This layer's mean shift is negative from the blank and positive from the stack with no layer, so the calculation doesn't show which way it moves a threshold.", "threshold_shift_of_all_cells_V": {"mean": -0.201, "standard_error": 0.067, "cells": 128, "mean_from_the_stack_with_no_layer": 0.063}, "r2SCAN": {"vacuum_step_hafnia_less_silica_eV": -1.963, "slab_gap_eV": 3.102, "highest_filled_state_shares": {"Si": 0.02, "O": 0.95, "Hf": 0.01, "Ta": 0.02, "Nb": 0.0}, "lowest_empty_state_shares": {"Si": 0.0, "O": 0.33, "Hf": 0.06, "Ta": 0.01, "Nb": 0.6}, "threshold_shift_V": 0.49, "largest_force_left_eV_per_angstrom": 0.249, "dopants": {"Nb": {"effective_coordination_number": 5.72, "oxygen_bond_angstrom": 1.983, "share_of_its_oxygens_on_Si": 0.05, "share_of_its_oxygens_on_Hf": 0.81}, "Ta": {"effective_coordination_number": 4.57, "oxygen_bond_angstrom": 1.91, "share_of_its_oxygens_on_Si": 0.18, "share_of_its_oxygens_on_Hf": 0.59}}, "Si_O_Si_bridges": 45, "oxygens_on_one_Si": 6, "O_O_bonds": 0}, "structure_from_the_learned_potentials": {"cell_angstrom": [10.5, 10.5, 30.0], "elements": "Si Si O O O O O Si O O Si O O O Si O O O Si O O Si Si O O O O Si O O O O Si O Si O Si O Si O O O O O Si O Si Si Si O O Si Si O O O O O O Si O O O O O Si O Si Si O Si O O O O Hf O Hf Hf Hf O O O O O O Hf Hf Hf O O O Hf Hf Hf O O O O O Hf O O O O Hf Hf O O Hf O Hf O O O Hf Hf O O O Hf Hf O O Hf O Hf Hf O Hf O Hf O O O O O O O O O O O O O O O O O Ta Ta O O O O Ta Nb O Nb O O O Ta Nb O Nb O O O O O O", "tags": "0001110101000000110010010001101100011110110111111000000001011011000101102221221221121121121221121121222211112222121212121211112221221111111122221111111111111111111111111111", "positions_angstrom": [[7.484, 8.54, 6.322], [7.099, 0.85, 6.311], [1.597, 6.34, 5.98], [5.361, 0.476, 12.36], [3.722, 3.66, 13.339], [9.975, 1.868, 11.308], [4.735, 9.194, 8.989], [1.883, 9.008, 11.857], [6.748, 2.186, 5.444], [7.984, 3.057, 9.985], [2.865, 2.581, 6.447], [6.34, 3.605, 7.555], [8.898, 7.745, 6.369], [1.711, 3.65, 6.011], [1.023, 4.974, 6.622], [5.766, 0.5, 7.211], [1.494, 4.793, 12.621], [7.074, 7.76, 19.066], [5.43, 6.338, 6.086], [4.28, 2.982, 5.807], [5.896, 2.677, 11.299], [6.027, 9.98, 8.461], [9.657, 0.68, 8.141], [7.67, 4.559, 12.127], [5.428, 6.012, 7.701], [2.886, 7.628, 7.937], [1.308, 4.886, 8.224], [2.361, 3.417, 12.412], [1.172, 6.375, 10.539], [9.919, 5.189, 6.43], [6.497, 0.324, 9.816], [9.775, 6.229, 12.468], [6.574, 5.019, 8.338], [10.076, 2.051, 8.935], [5.82, 3.424, 6.014], [1.614, 1.107, 10.009], [5.527, 1.128, 10.902], [5.85, 5.218, 15.088], [0.867, 6.218, 12.132], [6.456, 7.503, 5.656], [4.159, 1.252, 10.044], [10.073, 4.495, 10.039], [7.07, 8.876, 7.87], [1.586, 7.595, 12.628], [6.921, 3.832, 10.911], [6.281, 4.943, 9.915], [8.384, 5.665, 13.101], [1.387, 0.629, 13.763], [0.183, 0.547, 10.557], [3.097, 2.569, 8.047], [2.08, 8.963, 5.851], [1.762, 10.338, 6.681], [2.645, 7.499, 6.332], [8.332, 1.097, 7.331], [2.472, 10.2, 8.125], [7.482, 9.965, 5.511], [10.321, 6.966, 8.381], [2.674, 8.815, 10.434], [4.007, 6.961, 5.643], [0.443, 5.698, 9.308], [0.432, 6.183, 16.694], [2.395, 1.121, 5.926], [9.72, 10.249, 9.452], [2.682, 3.276, 10.804], [0.201, 0.15, 7.011], [9.241, 6.435, 7.259], [7.943, 5.784, 7.951], [9.562, 2.96, 10.138], [3.154, 8.936, 8.859], [0.495, 9.774, 11.488], [2.853, 2.088, 9.648], [5.884, 4.93, 5.358], [5.668, 4.225, 22.625], [5.67, 7.726, 22.619], [8.195, 0.732, 22.819], [0.262, 7.754, 20.528], [8.192, 7.73, 22.816], [4.411, 0.725, 24.203], [0.343, 0.788, 20.462], [9.661, 4.228, 24.214], [2.941, 7.722, 22.81], [9.455, 8.13, 14.943], [4.92, 2.547, 19.237], [0.421, 0.738, 22.621], [1.803, 4.41, 19.185], [9.643, 0.92, 16.134], [4.413, 4.223, 24.208], [5.719, 0.772, 20.323], [7.549, 4.744, 16.014], [5.701, 2.477, 24.582], [4.784, 0.712, 15.814], [0.417, 4.226, 22.631], [9.661, 7.729, 24.203], [8.267, 6.01, 19.187], [8.788, 2.48, 18.367], [3.262, 2.471, 24.637], [0.59, 9.235, 16.851], [7.19, 4.27, 18.961], [0.453, 9.48, 24.566], [3.012, 5.633, 17.519], [1.83, 9.476, 23.098], [0.419, 7.724, 22.621], [2.945, 0.729, 22.812], [3.262, 9.473, 24.624], [9.636, 6.004, 20.704], [8.268, 9.543, 19.022], [5.809, 4.074, 20.355], [7.358, 10.42, 14.318], [8.512, 5.984, 24.636], [9.665, 0.73, 24.206], [5.672, 0.736, 22.623], [1.825, 2.476, 23.111], [1.671, 6.079, 20.973], [5.701, 9.477, 24.57], [1.5, 2.434, 21.01], [7.077, 5.978, 23.108], [1.16, 4.419, 17.265], [8.193, 4.229, 22.828], [8.254, 6.262, 17.08], [3.263, 5.978, 24.634], [5.694, 7.744, 20.491], [7.08, 9.48, 23.106], [9.563, 2.492, 20.35], [7.251, 6.802, 13.377], [5.395, 10.138, 14.153], [6.697, 2.418, 21.07], [4.41, 7.723, 24.198], [1.825, 5.973, 23.11], [8.514, 9.479, 24.634], [0.292, 4.148, 20.519], [0.452, 5.98, 24.582], [7.077, 2.48, 23.113], [1.669, 9.495, 21.006], [6.836, 9.517, 20.836], [4.316, 9.596, 20.91], [7.221, 0.827, 18.935], [4.188, 7.829, 19.1], [9.615, 9.502, 20.618], [9.61, 7.723, 18.773], [0.228, 2.585, 17.471], [8.513, 2.478, 24.642], [5.701, 5.977, 24.575], [0.453, 2.475, 24.585], [2.942, 4.225, 22.825], [6.852, 5.988, 20.919], [4.415, 5.606, 20.24], [2.616, 1.937, 17.366], [8.434, 9.256, 16.962], [1.746, 0.733, 15.349], [8.988, 10.022, 15.076], [4.396, 1.778, 17.333], [3.742, 6.318, 14.528], [10.336, 0.094, 13.809], [1.797, 7.827, 19.121], [4.394, 0.143, 18.656], [3.847, 4.508, 15.029], [9.9, 7.729, 16.74], [2.428, 10.048, 13.043], [2.89, 6.138, 19.264], [9.76, 0.586, 18.632], [9.74, 4.475, 18.635], [7.825, 2.968, 16.712], [5.522, 7.139, 14.217], [0.869, 0.74, 17.055], [5.791, 8.431, 15.45], [3.077, 9.432, 19.525], [4.89, 8.434, 13.07], [1.653, 2.08, 13.036], [8.724, 4.889, 14.481], [4.702, 3.429, 16.444], [2.118, 4.081, 15.544], [1.694, 0.212, 18.884]]}, "structure_after_r2SCAN": {"cell_angstrom": [10.5, 10.5, 30.0], "elements": "Si Si O O O O O Si O O Si O O O Si O O O Si O O Si Si O O O O Si O O O O Si O Si O Si O Si O O O O O Si O Si Si Si O O Si Si O O O O O O Si O O O O O Si O Si Si O Si O O O O Hf O Hf Hf Hf O O O O O O Hf Hf Hf O O O Hf Hf Hf O O O O O Hf O O O O Hf Hf O O Hf O Hf O O O Hf Hf O O O Hf Hf O O Hf O Hf Hf O Hf O Hf O O O O O O O O O O O O O O O O O Ta Ta O O O O Ta Nb O Nb O O O Ta Nb O Nb O O O O O O", "tags": "0001110101000000110010010001101100011110110111111000000001011011000101102221221221121121121221121121222211112222121212121211112221221111111122221111111111111111111111111111", "positions_angstrom": [[7.484, 8.54, 6.322], [7.099, 0.85, 6.311], [1.597, 6.34, 5.98], [5.598, 0.597, 12.313], [4.122, 3.817, 13.223], [10.014, 1.901, 11.321], [4.735, 9.194, 8.989], [1.921, 9.021, 11.803], [6.748, 2.186, 5.444], [8.02, 3.06, 9.946], [2.865, 2.581, 6.447], [6.34, 3.605, 7.555], [8.898, 7.745, 6.369], [1.711, 3.65, 6.011], [1.023, 4.974, 6.622], [5.766, 0.5, 7.211], [1.833, 4.881, 12.592], [7.744, 7.776, 18.818], [5.43, 6.338, 6.086], [4.28, 2.982, 5.807], [5.88, 2.751, 11.156], [6.027, 9.98, 8.461], [9.657, 0.68, 8.141], [7.776, 4.446, 12.147], [5.428, 6.012, 7.701], [2.886, 7.628, 7.937], [1.308, 4.886, 8.224], [2.738, 3.554, 12.331], [1.231, 6.382, 10.516], [9.919, 5.189, 6.43], [6.552, 0.341, 9.77], [9.968, 6.026, 12.513], [6.574, 5.019, 8.338], [10.076, 2.051, 8.935], [5.82, 3.424, 6.014], [1.653, 1.188, 10.041], [5.597, 1.18, 10.821], [6.146, 5.484, 15.165], [1.028, 6.209, 12.118], [6.456, 7.503, 5.656], [4.182, 1.197, 10.041], [10.108, 4.506, 10.055], [7.07, 8.876, 7.87], [1.635, 7.636, 12.62], [6.985, 3.856, 10.882], [6.366, 5.008, 9.931], [8.546, 5.52, 13.114], [1.815, 0.752, 13.596], [0.224, 0.588, 10.556], [3.097, 2.569, 8.047], [2.08, 8.963, 5.851], [1.762, 10.338, 6.681], [2.645, 7.499, 6.332], [8.332, 1.097, 7.331], [2.472, 10.2, 8.125], [7.482, 9.965, 5.511], [10.321, 6.966, 8.381], [2.674, 8.768, 10.397], [4.007, 6.961, 5.643], [0.459, 5.71, 9.307], [1.012, 6.251, 16.365], [2.395, 1.121, 5.926], [9.757, 10.266, 9.464], [2.915, 3.376, 10.714], [0.201, 0.15, 7.011], [9.241, 6.435, 7.259], [7.943, 5.784, 7.951], [9.594, 2.973, 10.138], [3.154, 8.936, 8.859], [0.537, 9.801, 11.479], [2.923, 2.112, 9.638], [5.884, 4.93, 5.358], [6.43, 4.234, 22.307], [6.432, 7.734, 22.3], [8.958, 0.74, 22.501], [1.013, 7.721, 20.211], [8.955, 7.739, 22.498], [5.174, 0.734, 23.884], [1.085, 0.737, 20.17], [10.423, 4.236, 23.896], [3.704, 7.731, 22.491], [9.906, 8.251, 14.644], [5.603, 2.601, 19.023], [1.183, 0.747, 22.302], [2.33, 4.524, 18.882], [10.057, 1.064, 16.131], [5.175, 4.232, 23.889], [6.48, 0.807, 20.056], [7.677, 4.695, 16.185], [6.463, 2.486, 24.264], [5.36, 0.744, 15.647], [1.179, 4.234, 22.313], [10.424, 7.737, 23.885], [8.955, 6.05, 18.894], [9.491, 2.216, 17.903], [4.024, 2.48, 24.318], [1.064, 9.311, 16.456], [7.424, 4.756, 18.406], [1.215, 9.489, 24.247], [3.663, 5.58, 17.151], [2.592, 9.485, 22.78], [1.181, 7.733, 22.302], [3.708, 0.737, 22.493], [4.025, 9.482, 24.305], [10.406, 5.953, 20.375], [8.979, 9.486, 18.859], [6.46, 4.148, 20.051], [7.865, 10.52, 14.156], [9.274, 5.992, 24.317], [10.427, 0.738, 23.887], [6.434, 0.744, 22.305], [2.588, 2.484, 22.792], [2.49, 6.19, 20.656], [6.463, 9.485, 24.251], [2.208, 2.435, 20.678], [7.84, 5.987, 22.789], [1.619, 4.456, 17.003], [8.955, 4.237, 22.51], [8.858, 6.323, 16.793], [4.025, 5.987, 24.315], [6.358, 7.703, 20.194], [7.842, 9.489, 22.788], [10.255, 2.368, 19.982], [7.515, 6.776, 13.242], [5.91, 10.198, 14.014], [7.467, 2.5, 20.72], [5.172, 7.732, 23.879], [2.587, 5.981, 22.792], [9.276, 9.488, 24.316], [0.881, 4.038, 20.212], [1.214, 5.989, 24.263], [7.839, 2.488, 22.794], [2.447, 9.464, 20.689], [7.579, 9.533, 20.566], [5.066, 9.506, 20.634], [7.96, 0.789, 18.672], [4.897, 7.828, 18.732], [10.369, 9.449, 20.427], [10.282, 7.725, 18.494], [0.97, 2.529, 17.314], [9.276, 2.487, 24.323], [6.463, 5.986, 24.256], [1.215, 2.484, 24.266], [3.704, 4.233, 22.507], [7.618, 5.967, 20.643], [5.105, 5.704, 19.958], [3.307, 1.887, 17.162], [8.954, 9.262, 16.761], [2.334, 0.816, 15.136], [9.458, 10.145, 14.98], [5.068, 1.842, 17.127], [4.061, 6.397, 14.31], [10.747, 0.333, 13.762], [2.499, 7.832, 18.722], [5.137, 0.19, 18.456], [4.255, 4.641, 14.947], [10.321, 7.67, 16.371], [2.657, 10.075, 12.835], [3.563, 6.169, 18.913], [10.508, 0.4, 18.412], [10.197, 4.38, 18.315], [8.132, 2.855, 16.64], [5.852, 7.237, 14.091], [1.521, 0.653, 16.832], [6.201, 8.513, 15.327], [3.842, 9.415, 19.219], [5.297, 8.555, 12.926], [2.05, 2.194, 12.909], [8.77, 4.797, 14.533], [5.354, 3.492, 16.212], [2.553, 3.981, 15.361], [2.429, 0.145, 18.575]]}, "run_times": ["melt and quench of 2 cells with the learned potential PET-MAD, 64 runs (172 atoms): 2,566 to 5,999 s each on 4 vCPUs (AMD EPYC, Intel Xeon).", "r²SCAN relaxation, 128 runs (172 atoms): 135 to 1,030 s each on 16 vCPUs (AMD EPYC, Intel Xeon).", "HSE06 single point, 4 runs (172 atoms): 442 to 1,088 s each on 16 vCPUs (AMD EPYC, Intel Xeon)."]}